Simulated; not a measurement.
{"formula": "BiIrSe", "space_group": "P2_13", "property": "point defect", "of": {"defect": "I on Se's site"}, "method": {"name": "DD-RSH-CAM supercell at one k-point, with the atoms held where r²SCAN left them after a search in PBEsol, and corrected for its size", "program": "VASP 6.6.1, with our DFT code for the band gap and the permittivities, and pydefect 0.10.1 for the correction", "known_error": "Seventeen donors' levels were 0.19 eV from measured ones on average, but the six deeper than 0.1 eV were 0.4 off and the worst 1.7."}, "notes": ["Charges from +1 to −1 were calculated, in a supercell of 48 atoms whose images lie 11.0 Å apart. There, at one mean-value k-point, away from Γ, VASP relaxed eight defect structures with PBEsol, and then, with r²SCAN, the best at each charge that the defect held. A relaxation stops, often at its first step in the second functional, once it is predicted to gain under 4 meV more in the first or 8 meV in the second, and that gain is counted. One that runs out of steps may have up to 50 meV left. The size correction (after Kumagai and Oba) uses a static permittivity of 27.", "Only the nearest neighbours are listed, so longer bonds may be left out.", "A shallow level's depth isn't the hybrid's own, since the model takes its mass and permittivity from the study in r²SCAN.", "The remaining notes are on the crystal's structure and ground state.", "Without spin–orbit coupling, the gap in r²SCAN of a compound of Pb, Bi or Po can be far wider than the real one, as it is in PbTe and Bi₂Te₃.", "With spin–orbit coupling a gap in r²SCAN is usually too narrow, so it needn't be nearer the real one than the gap without."], "caution": "Some of these results are doubtful; see the notes after them.", "values": {"host_band_gap_eV": 1.01, "stable_charges": [1, 0], "further_charges_may_be_stable": true, "transition_levels": [{"charges": "+1/0", "above_valence_band_eV": 1.01, "below_conduction_band_eV": 0.0, "kind": "shallow donor"}]}, "structure": {"cell": {"a": 6.345}, "sites": [["Bi", "4a", 0.3703, 0.3703, 0.3703], ["Ir", "4a", 0.0132, 0.0132, 0.0132], ["Se", "4a", 0.6208, 0.6208, 0.6208]], "relaxed_in": "r²SCAN", "starting_structure": "a calculated one from the Materials Project"}, "ground_state": {"method": "r²SCAN", "program": "our DFT code", "energy_above_hull_meV_per_atom": 0, "magnetic_order": "none"}, "notes_on_the_results": {"notes": ["VASP then ran DD-RSH-CAM on two of the defect's structures and on the perfect cell, with the atoms held. Those are the states that were stable in r²SCAN or might become so, and the hybrid hasn't tested any other charge. The valence-band top is the perfect cell's highest level, moved by r²SCAN's step from its k-point to the true top, and the gap of 1.0 eV is DD-RSH-CAM's by our DFT code. These values leave out spin–orbit coupling, which narrows the ground state's gap by 0.16 eV. DD-RSH-CAM's share of exact exchange falls from 100% at short range to 5% at long range, which is the inverse of the crystal's electronic permittivity, and is half way between at 0.4 Å. Where a band edge is made of d levels whose shell isn't full, DD-RSH-CAM's gap can be far too wide: by 1 to 3 eV in the monoxides from MnO to NiO (Liu et al., 2020, J. Phys.: Condens. Matter 32, 015502). In our tests it is 0.7 eV too wide in TiO₂, whose shell is empty, and in LiCoO₂, whose cobalt has no moment, it is 6.5 eV where HSE06 gives 4.2.", "As the Fermi level rises through the gap, the defect's charge goes from +1 to 0. (+1/0) is shallow: no deeper state of its electron was found, and a hydrogen-like model with a calculated band mass of 0.5 free-electron masses binds it by under 0.01 eV. No negative state was found to be stable in the gap.", "Counting from the valence-band top, the study from r²SCAN's energies, in HSE06's gap of 1.2 eV, has (+1/0) shallow, under 0.01 eV from the conduction-band bottom by a hydrogen-like model.", "At a charge of +1, it has 3 Ir at 2.65 Å and 1 Bi at 2.95 Å, where Se had 3 Ir at 2.57 Å and 1 Bi at 2.75 Å.", "In DD-RSH-CAM some of the charge is in a band at a charge of 0, so that state is left out.", "This method can miss carriers that trap themselves on low-spin Co in its oxides, so it may miss one on Ir here, and a shallow level may in truth be deep. At a charge of −1 the extra electrons spread widely from each of the search's usual starting structures that settled in PBEsol, whose conduction band lies too low. A DX centre isn't ruled out.", "These further numbers aren't settled. A state at a charge of 0 isn't counted, since some of the charge is in a band. If it is counted, then by DD-RSH-CAM's own states, at +1 and 0, (+1/0) lies 0.03 eV inside the conduction band. The energy of so spread an electron depends on the cell. At its one k-point, the perfect crystal's lowest empty level lies 0.24 eV above the conduction-band bottom, and the electron gains up to 0.09 eV by exchange with itself."]}, "run_times": {"this_property": ["Our DFT code, r²SCAN DFPT permittivity and Born charges with their ground state (12 atoms, 5×5×5 k-mesh, further k-points of its own for the field's response): 38 s on 16 vCPUs (AMD EPYC).", "Our DFT code, RPA@r²SCAN dielectric matrix at one q-point with its ground state (12 atoms, 4 k-points, 1,066 empty bands, 150 eV screening cutoff): 32 s on 16 vCPUs (AMD EPYC).", "Our DFT code, DD-RSH-CAM single point, 2 runs (12 atoms, 54 k-points): 51 to 76 s each on 16 vCPUs (AMD EPYC).", "Our DFT code, DD-RSH-CAM's screened stand-in single point with band energies (12 atoms, 54 k-points, bands at 4 k-points): 2.2 min on 16 vCPUs (AMD EPYC).", "Our DFT code, HSE06 single point with band energies (12 atoms, 54 k-points, bands at 4 k-points): 85 s on 16 vCPUs (AMD EPYC).", "Our DFT code, HSE06 single point (12 atoms, 54 k-points): 32 s on 16 vCPUs (AMD EPYC).", "Our DFT code, r²SCAN single point with band energies (12 atoms, 5×5×5 k-mesh, bands at 4 k-points): 17 s on 4 vCPUs (AMD EPYC).", "Our DFT code, r²SCAN DFPT Γ-point phonons, permittivity and Born charges with their ground state (12 atoms, 5×5×5 k-mesh, further k-points of its own for the field's response): 78 s on 16 vCPUs (AMD EPYC).", "pydefect, finite-size charge corrections, 8 runs: 2 to 4 s each on 4 vCPUs, summing to 24 s.", "Its runs, timed or not, include those on the perfect crystal, and the semilocal search for the defect's structures."]}}